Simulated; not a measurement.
{"formula": "Y2IrZn", "space_group": "Amm2", "property": "orbital make-up of the electronic states", "method": {"name": "r²SCAN, with Löwdin's projections of the states", "program": "our DFT code", "known_error": "In our tests on 61 crystals, our DFT code and VASP agreed within 0.05 eV on a centre and 1 point on a share nine times in ten, but another choice of orbitals often changes a share by 10 to 60% of itself, and typically moves a centre by 0.1 eV, or by 0.3 for an early metal's d and 0.7 for a metal's p."}, "notes": ["Our DFT code projects the states on free atoms' orbitals, made orthogonal by Löwdin's method, and our own script averages over energy, so counts and shares are approximate.", "A shell's centre is the mean energy of the middle 80% of its filled states, over all its element's atoms, and its marks are the means around their 10% and 90% points. Its count includes its share of the bonds, so a formally empty shell has one too.", "In our tests against measurement (in arXiv:1505.05245 and arXiv:2007.11150), r²SCAN put the d states of Zn and Cd 1.6 to 3.2 eV too high.", "Energies are from the Fermi level, and states are counted down to −12 eV, or −17 for Y 4d and Zn 3d. A shell may have gaps between its marks, so its centre is a mean and needn't be a level. Weight in a distant band can pull a mark far out, and the centre too.", "Densities of states are of both spins, and are converged to about 5%, except beside narrow peaks and in dips. Those at the Fermi level are averaged over about 0.1 eV, so beside a steep edge they take in its tail.", "The rest of the states lies in shells that aren't named, such as most elements' outer s, or in no orbital, as between the atoms. Most metals' empty p shells aren't projected on, so their neighbours' counts and shares take in part of that weight.", "The d shell of Y is wide enough to take in part of the neighbours' states, so its weight in the filled states and at the Fermi level can be too high.", "These states are calculated without spin–orbit coupling, which would split Ir 5d."], "values": {"filled_shells": {"Y 4d": {"electrons_per_atom": 2.1, "centre_eV": -2.08, "lower_mark_eV": -4.6, "upper_mark_eV": -0.3}, "Ir 5d": {"electrons_per_atom": 8.2, "centre_eV": -2.43, "lower_mark_eV": -3.4, "upper_mark_eV": -1.4}, "Zn 3d": {"electrons_per_atom": 9.9, "centre_eV": -7.48, "lower_mark_eV": -7.5, "upper_mark_eV": -7.4}}, "states_at_the_fermi_level_per_eV_per_atom": 0.67, "mean_states_per_eV_per_atom_in_ranges_from_the_fermi_level": {"−1.5 to 0 eV": 0.55, "−0.3 to 0 eV": 0.67, "0 to 0.3 eV": 0.76, "0 to 1.5 eV": 0.79}, "shares_at_the_fermi_level_percent": {"Y 4d": 65, "Ir 5d": 8, "the rest": 26}, "states_at_the_fermi_level_per_eV_per_atom_of_its_element": {"Y 4d": 0.86, "Ir 5d": 0.22, "Zn 3d": 0.013}}, "structure": {"cell": {"a": 4.28, "b": 3.92, "c": 10.621}, "sites": [["Y", "2a", 0, 0, 0], ["Y", "2b", 0.5, 0, 0.2793], ["Ir", "2a", 0, 0, 0.7121], ["Zn", "2b", 0.5, 0, 0.5705]], "relaxed_in": "r²SCAN", "starting_structure": "a calculated one from the Alexandria database"}, "ground_state": {"method": "r²SCAN", "program": "our DFT code", "energy_above_hull_meV_per_atom": 43, "magnetic_order": "none"}, "notes_on_the_results": {"notes": ["Within 1.5 eV of the Fermi level the density of states, per eV and atom and averaged over about 0.1 eV, is highest (1.09) at +0.70 eV. Within 1.5 eV of the Fermi level it is lowest (0.28) at −1.45 eV.", "The remaining notes are on the crystal's structure and ground state.", "Another structure of this formula, one from Alexandria in space group P2_1/m, lies 33 meV per atom below the crystal."]}, "run_times": {"this_property": ["Our DFT code, r²SCAN single point with density of states (4 atoms, 800 k-points, 4,860-point k-mesh for the density of states): 31 s on 16 vCPUs (Intel Xeon)."]}}